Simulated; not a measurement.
{"formula": "Sc2IrSi2", "space_group": "C2/m", "property": "Bader charges", "method": {"name": "r²SCAN, with Bader's analysis of the density", "program": "our DFT code", "known_error": "In our tests on over 100 crystals, our DFT code's and VASP's mean charges of an element differed by 0.01 e in the median, and by about 0.3 e at most, in perchlorates, where our DFT code's match a calculation with all the electrons."}, "notes": ["Sites are numbered by element in the order of the structure's list, and are given only where an element's atoms differ by 0.05 e or more.", "A Bader charge is not an oxidation state: in a salt it's usually smaller, and in an alloy it also counts how the atoms share the space.", "Our own script averages the atoms' charges, and gives any maximum of the density on a bond between two like atoms of a non-metal or metalloid to those atoms.", "Electrons between the atoms, as in an electride, count as an atom's unless the density has a maximum there.", "The values leave out spin–orbit coupling."], "caution": "The crystal's structure or ground state is in some doubt; see the notes after the results.", "values": {"mean_charges_e": {"Sc": 1.55, "Ir": -2.09, "Si": -0.51}, "charges_of_unlike_sites_e": {"Si1": 0.25, "Si2": -1.27}, "mean_basin_volumes_Å3": {"Sc": 11.3, "Ir": 24.4, "Si": 19.1}}, "structure": {"cell": {"a": 10.103, "b": 4.048, "c": 9.489, "beta": 118.55}, "sites": [["Sc", "4i", 0.0057, 0, 0.1781], ["Sc", "4i", 0.1817, 0, 0.6075], ["Ir", "4i", 0.2742, 0, 0.1296], ["Si", "4i", 0.3631, 0, 0.9316], ["Si", "4i", 0.4829, 0, 0.621]], "relaxed_in": "r²SCAN", "starting_structure": "a calculated one, made by putting other elements into a structure from the Materials Project or the Crystallography Open Database and relaxing it with the learned potential PET-OMat"}, "ground_state": {"method": "r²SCAN", "program": "our DFT code", "energy_above_hull_meV_per_atom": 42, "magnetic_order": "none"}, "notes_on_the_results": {"notes": ["The remaining notes are on the crystal's structure and ground state.", "Another structure of this formula, one from OQMD in space group P4/mbm, lies 30 meV per atom below the crystal."]}, "run_times": {"this_property": ["Our DFT code, r²SCAN single point with Bader charges (10 atoms, 540 k-points): 12 s on 16 vCPUs (AMD EPYC)."]}}